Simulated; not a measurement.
{"formula": "Mg2Rh3In3", "space_group": "Immm", "property": "plasma frequency and Fermi velocity", "method": {"name": "r²SCAN", "program": "The DFT code and BoltzTraP2 26.3.1", "known_error": "In our tests on 28 metals, its plasma frequencies missed the measured ones by 13% in the median and were mostly too high, most of all in the magnets Fe and FeSn, at 1.7 and 2.6 times the measured."}, "notes": ["BoltzTraP2 interpolated the bands from 1855 irreducible k-points. The sums over the Fermi surface are at 300 K, without spin–orbit coupling. The plasma frequency is Drude's, unscreened. All electrons are taken to have one mean free path λ, which isn't calculated. Correlations that make electrons heavier are left out."], "values": {"plasma_frequency_eV": 4.46, "rms_fermi_velocity_1e5_m_per_s": 6.37, "resistivity_times_mean_free_path_1e-16_ohm_m2": 16.7, "lowest_plasma_frequency_eV": 3.29, "highest_plasma_frequency_eV": 5.85, "resistivity_times_mean_free_path_along_best_axis_1e-16_ohm_m2": 9.59, "resistivity_times_mean_free_path_along_worst_axis_1e-16_ohm_m2": 31.7}, "structure": {"cell": {"a": 3.451, "b": 4.421, "c": 17.868}, "sites": [["Mg", "4i", 0, 0, 0.2592], ["Rh", "2a", 0, 0, 0], ["Rh", "4j", 0.5, 0, 0.3742], ["In", "2c", 0.5, 0.5, 0], ["In", "4j", 0.5, 0, 0.121]], "relaxed_in": "r²SCAN", "starting_structure": "a calculated one from the Alexandria database"}, "ground_state": {"method": "r²SCAN", "program": "dft", "energy_above_hull_meV_per_atom": 98, "magnetic_order": "none"}, "notes_on_the_results": {"notes": ["The plasma frequency is 5.85 eV along a, 3.83 along b and 3.29 along c, with a root mean square of 4.46. On their own k-mesh, these sums have 0.32 states per eV and atom at the Fermi level.", "The resistivity times λ is 9.59 × 10⁻¹⁶ Ω m² along a, 23.0 along b and 31.7 along c, with a harmonic mean of 16.7."]}, "run_times": {"this_property": ["r²SCAN single point with band energies (8 atoms, 400 k-points, bands at 103 k-points): 21 s on 4 vCPUs (Intel Xeon).", "r²SCAN single point with band energies, 6 runs (8 atoms, 400 k-points): from 8 s (bands at 320 k-points) to 45 s (bands at 1,855 k-points) on 16 vCPUs, summing to 99 s.", "BoltzTraP2, band interpolation and Boltzmann transport, 4 runs (8 atoms, 6 bands): from 6 s (268 irreducible k-points) to 25 s (1,855 irreducible k-points) on 4 vCPUs (AMD EPYC), summing to 45 s.", "Together these used 31 vCPU-minutes."]}}